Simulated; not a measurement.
{"formula": "LaTa2Ru2", "space_group": "I4/mmm", "property": "Mössbauer parameters", "of": {"nucleus": "99Ru"}, "method": {"name": "r²SCAN", "program": "dft", "known_error": "In our tests its isomer shifts missed 11 measured ones by 0.06 mm/s on average, of a range of 1.9."}, "notes": ["The parameters are for atoms at rest. Velocities are for the γ ray of 89.4 keV. The coupling is eQVzz, for the excited level's tabulated quadrupole moment Q of +231 mb (Stone, IAEA, INDC(NDS)-0833, 2021).", "The isomer shift is against Ru metal, from the density at the nucleus by a straight line that is fitted to the measured shifts of 11 sites. Four of those are complex ions, which we calculated in salts of our own choice. We haven't compared this nucleus's calculated couplings with measured ones.", "Spin–orbit coupling is left out, which can move the gradients at and beside Ta. In our tests it moved some heavy elements' by next to nothing, and Bi's in Bi₂Se₃ by over half."], "structure": {"cell": {"a": 4.382, "c": 10.87}, "sites": [["La", "2a", 0, 0, 0], ["Ta", "4d", 0, 0.5, 0.25], ["Ru", "4e", 0, 0, 0.3751]], "relaxed_in": "r²SCAN", "starting_structure": "a calculated one from the Open Quantum Materials Database"}, "values": {"sites": {"Ru": {"isomer_shift_mm_per_s": 0.4, "quadrupole_coupling_mm_per_s": -0.73, "Vzz_1e21_V_per_m2": -9.41, "asymmetry": 0, "Vzz_axis": "along c (towards a neighbouring Ru)"}}}, "ground_state": {"method": "r²SCAN", "program": "dft", "energy_above_hull_meV_per_atom": 86, "magnetic_order": "none"}, "notes_on_the_results": {"notes": ["By Löwdin's projections, Ru's d orbitals hold 7.37 electrons, and dxy + dx²−y² − (dxz + dyz)/2 − dz² is −0.05, with z along the axis of Vzz. These counts move charge from anions to cations, so they compare only between sites with like neighbours, and to about 0.03 electron. A positive imbalance makes Vzz more positive, but uneven p orbitals, which aren't counted, often outweigh it."]}, "run_times": {"this_property": ["r²SCAN single point with electric field gradients, 2 runs (5 atoms): 19 s (1,944 k-points) and 32 s (4,000 k-points) on 4 vCPUs (AMD EPYC).", "r²SCAN single point (5 atoms, 864 k-points): 14 s on 4 vCPUs (AMD EPYC).", "Together these used 4.3 vCPU-minutes."]}}